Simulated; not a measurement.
{"title": "Diffusion of Ca through NbC, by Nb vacancies", "series": ["Ca in conducting carbides, on a metal's site", "Guests in NbC, on the Nb site"], "method": "Plane-wave PAW DFT in our DFT code, in a neutral periodic cell of the ideal crystal, of fixed size, at 0 K, with no zero-point energy or spin–orbit coupling. The learned potentials PET-MAD-S 1.6 and PET-OMat-S 1.0 proposed starting structures, and give none of the values. r²SCAN relaxed them with quicker settings: a 2×2×2 k-mesh, a smearing of 0.2 eV, coarser grids, larger cores for a host's late metals, and plane waves that fade out around 390 eV. r²SCAN's energies are single points at those structures, on a 5×5×5 mesh (interpolated from a coarser one) with that cutoff at 390 eV and a search for lower electronic and magnetic states, and are extrapolated from a smearing of 0.1 eV to none. PBEsol, RPBE and optB86b-vdW gave single points on the coarse mesh, with spin only where r²SCAN has moments and with those structures stretched to each one's own lattice, and take r²SCAN's correction for the mesh.", "search": "As the barrier was high, each potential led a search of its own. In the one that is kept, the potential found 33 forms and tried 268 paths between them. Over both, r²SCAN made 47 relaxations, screened the saddles that could matter by single points, and made 27 climbing-image elastic bands, from bent starts. No saddle's vibrations were calculated. The search allows one vacancy, within 5.8 Å of the guest, and at most one host atom on a wrong site, so it leaves out clusters of vacancies. This is diffusion through the perfect lattice, while in a real film grain boundaries are often much faster.", "definitions": "The migration barrier is the highest saddle of the lowest path found on which the guest can travel without end, over the defect's lowest form. The pair has to travel as a whole, so the vacancy must also get round the guest, or leave it and come back. A binding energy is positive where the two attract. The activation energies are the highest saddle over the lone guest on its site, with and without the cost of making the vacancy, and hold at low temperature while few guests are paired. But where a vacancy costs less than the binding energy, most guests on these sites are paired in equilibrium, so the one with equilibrium vacancies counts from the pair, and equals the migration barrier. Clusters aren't allowed for. A guest that prefers another sort of site has to pay that difference too. A removed host atom goes to a reservoir at either of two limits. Each is where the host meets that pure element (body-centred cubic Nb; diamond) or, if that comes first, where the other element's vacancies cost nothing. Each method has its own limits, which are named as in r²SCAN. These are outer bounds, which ignore antisites, the host's other compounds and any that the guest would form. A relaxation volume is by how much the defect would swell a free crystal, and directions are on the conventional cell's three axes.", "known_errors": "Against measurements, the main method's activation energies with equilibrium vacancies, taken at a pure element's chemical potential or midway between the two and not at these records' narrower limits, were 51% off on average (2.25 eV, and at worst 101% too high, for Mo in MoSi₂) for 10 cases in TiC, ZrC, NbC, NiAl, MoSi₂, TiSi₂, CoSi₂ and TiN, and 9 were too high. That misses our mark for the values. The other functionals erred alike. The cell's size and the search's limits explain a part. The rest, which wasn't tested, is probably that real samples are off stoichiometry, and diffuse by clusters of defects or along boundaries. So diffusion in a real film may be many decades faster. The barrier wasn't checked apart from the other terms. In tests, a final mesh 1.6 times as dense moved 9 barriers by 0.01 eV on average (0.4% of their size, and 0.03 eV at most), and 21 vacancies' formation energies by 0.03 eV on average (1.4% of their size, and 0.13 eV at most). Cells of twice the size moved 14 barriers by 0.09 eV on average (3.0% of their size, and 0.39 eV at most), and 12 vacancies' formation energies by 0.07 eV on average (2.3% of their size, and 0.29 eV at most). VASP in our DFT code's place moved 7 barriers by 0.01 eV on average (0.3% of their size, and 0.02 eV at most), and 4 vacancies' formation energies by 0.01 eV on average (0.3% of their size, and 0.02 eV at most). The search can miss a lower path or form. Of 53 routes that a test searched again, twice as hard and with other potentials, 4 ended with a saddle or a resting form over 0.1 eV lower, and 2 with one that much higher, by up to 23% of the barrier. Binding energies are less sure in proportion. The denser mesh moved 7 of them by 0.03 eV on average (9% of their size, and 0.06 eV at most), and the larger cells moved 10 by 0.04 eV (10%, and 0.14 eV at most).", "host": {"name": "NbC", "structure": "rock salt", "space_group": "Fm-3m (225)", "r²SCAN lattice constants, Å": [4.482, 4.482, 4.482], "r²SCAN bulk modulus, GPa": 311, "supercell": "128 sites, at least 12.68 Å from their images", "formation energy, eV per atom": {"r²SCAN": -0.69, "PBEsol": -0.63, "RPBE": -0.61, "optB86b-vdW": -0.65}, "r²SCAN mean Bader charges, e": {"Nb": 1.85, "C": -1.85}, "r²SCAN chemical potentials, in eV from the pure elements'": {"Nb-rich (where C vacancies cost nothing)": {"Nb": -1.32, "C": -0.06}, "C-rich": {"Nb": -1.38, "C": 0.0}}}, "values": {"migration barrier, eV": {"r²SCAN": 4.75, "PBEsol": 4.5, "RPBE": 4.32, "optB86b-vdW": 4.67}, "vacancy's formation energy, eV": {"against pure Nb": {"r²SCAN": 4.43, "PBEsol": 4.94, "RPBE": 4.22, "optB86b-vdW": 4.68}, "Nb-rich (where C vacancies cost nothing)": {"r²SCAN": 3.11, "optB86b-vdW": 3.5}, "C-rich": {"r²SCAN": 3.04, "optB86b-vdW": 3.38}}, "activation energy with equilibrium vacancies, eV": {"Nb-rich (where C vacancies cost nothing)": {"r²SCAN": 7.93, "optB86b-vdW": 8.26}, "C-rich": {"r²SCAN": 7.87, "optB86b-vdW": 8.13}}, "binding energy of the lowest pair, eV": {"r²SCAN": -0.07, "PBEsol": -0.09, "RPBE": -0.08, "optB86b-vdW": -0.09}, "activation energy at a fixed concentration of vacancies, eV": {"r²SCAN": 4.82, "PBEsol": 4.58, "RPBE": 4.41, "optB86b-vdW": 4.75}, "r²SCAN binding energy of a pair 5.49 Å apart, eV": -0.07, "the path's highest hop that moves the guest": {"in which": "the guest moves 3.02 Å", "its top over the lowest pair, eV": {"r²SCAN": 3.66, "PBEsol": 3.89, "RPBE": 3.5, "optB86b-vdW": 3.8}}, "directions": "That barrier is for travel in all three dimensions.", "agreement": "r²SCAN, PBEsol, RPBE and optB86b-vdW put the migration barrier from 4.32 to 4.75 eV, a spread of 9% of r²SCAN's value."}, "rates": {"about": "Each is log₁₀ of a rate in s⁻¹, as ν exp(−E/kT) with that functional's energy. ν is 4.2 THz, the frequency in a sine-shaped well of the limiting hop's r²SCAN height, length and mass. That leaves out the entropy and the number of equivalent hops, which can add two or more decades, and an error of 0.1 eV is 0.75 decades at 400 °C.", "one pair's passages over the highest saddle": {"100 °C": {"r²SCAN": -51.6, "PBEsol": -48.1, "RPBE": -45.8, "optB86b-vdW": -50.4}, "400 °C": {"r²SCAN": -23.0, "PBEsol": -21.0, "RPBE": -19.8, "optB86b-vdW": -22.3}, "800 °C": {"r²SCAN": -9.7, "PBEsol": -8.5, "RPBE": -7.7, "optB86b-vdW": -9.3}}}, "the lowest form, in r²SCAN": {"form": "The guest is on a site of Nb, 0.01 Å from its centre. Empty site: Nb (5.5 Å from the guest).", "guest's nearest atoms' distances, Å": {"C": [2.33, 2.34, 2.34, 2.34, 2.34, 2.34]}, "guest's Bader charge, e": 1.27, "guest's Bader volume, Å³": 9.7, "guest's moment, μB": 0.0, "relaxation volume, Å³": 2.2, "atoms around the guest (x y z from it, Å)": "C 0.01 0.01 2.33; C 2.34 0.00 -0.01; C 0.00 2.34 -0.01; C -0.01 -0.01 -2.34; C 0.00 -2.34 -0.01; C -2.34 0.00 -0.01; Nb -0.01 -2.24 2.26; Nb -2.24 -0.01 2.26; Nb 2.24 0.01 -2.25; Nb 0.01 2.24 -2.25; Nb -2.26 2.24 -0.02; Nb -2.25 -2.25 0.00; Nb 2.24 -2.26 -0.02; Nb 2.25 2.25 -0.05; Nb -2.24 -0.01 -2.27; Nb -0.01 -2.24 -2.27; Nb 2.23 0.05 2.28; Nb 0.05 2.23 2.28"}, "the highest saddle, in r²SCAN": {"on a hop in which": "an atom of Nb moves 3.32 Å", "guest's nearest atoms' distances, Å": {"C": [2.33, 2.35, 2.36, 2.36, 2.38, 2.53], "Nb": [3.0]}, "guest's Bader charge, e": 1.25, "guest's Bader volume, Å³": 10.3, "guest's moment, μB": 0.0, "relaxation volume, Å³": 8.3, "atoms around the guest (x y z from it, Å)": "C 0.02 -0.04 -2.33; C 0.01 -2.35 0.00; C 2.35 -0.08 0.02; C -2.36 -0.09 -0.03; C -0.06 0.49 2.32; C -1.02 1.48 1.78; Nb 0.72 2.53 1.43; Nb 2.26 0.01 -2.18; Nb -2.21 -0.02 -2.24; Nb -2.28 2.19 -0.03; Nb 2.30 -0.01 2.21; Nb 0.02 -2.26 -2.26; Nb -2.25 -2.30 0.01; Nb 2.26 -2.30 0.01; Nb 0.07 2.18 -2.38; Nb 0.01 -2.38 2.24; Nb -2.35 -0.16 2.30"}, "path": {"about": "Energies here are r²SCAN's with the quicker settings, over form A, which is the lowest with the final ones. These hops can be repeated without end, and each round advances the guest by 2.24 Å along [0 0 1] on average.", "forms": {"A": {"energy, eV": 0.0, "form": "The guest is on a site of Nb, 0.01 Å from its centre. Empty site: Nb (5.5 Å from the guest)."}, "B": {"energy, eV": 0.36, "form": "The guest is on a site of Nb, 0.07 Å from its centre. Empty site: Nb (3.1 Å from the guest)."}, "C": {"energy, eV": 2.7, "form": "The guest is on a site of Nb, 0.29 Å from its centre. Empty or shared sites: C (2.0 Å from the guest), Nb (2.9 Å from the guest). An atom of C (3.0 Å from the guest) lies off the sites, 1.45 Å from an atom of C."}, "D": {"energy, eV": 2.64, "form": "The guest is on a site of Nb, 0.23 Å from its centre. Empty or shared sites: C (2.0 Å from the guest), Nb (3.0 Å from the guest). An atom of C (2.3 Å from the guest) lies off the sites, 1.4 Å from an atom of C."}, "E": {"energy, eV": 2.72, "form": "The guest is on a site of Nb, 0.17 Å from its centre. Empty or shared sites: C (2.1 Å from the guest), Nb (3.0 Å from the guest). An atom of C (2.3 Å from the guest) lies off the sites, 1.47 Å from an atom of C."}, "F": {"energy, eV": 0.8, "form": "The guest is on a site of Nb, 0.14 Å from its centre. Empty or shared sites: C (2.1 Å from the guest), Nb (3.1 Å from the guest). An atom of C (2.4 Å from the guest) lies off the sites, 1.41 Å from an atom of C."}, "G": {"energy, eV": 0.92, "form": "The guest is on a site of Nb, 0.25 Å from its centre. Empty or shared sites: C (2.0 Å from the guest), Nb (2.9 Å from the guest). An atom of C (3.1 Å from the guest) lies off the sites, 1.47 Å from an atom of C."}, "H": {"energy, eV": 1.0, "form": "The guest is on a site of Nb, 0.24 Å from its centre. Empty or shared sites: C (2.0 Å from the guest), Nb (3.0 Å from the guest). An atom of C (3.2 Å from the guest) lies off the sites, 1.34 Å from an atom of C."}}, "hops": [{"from": "B", "to": "C", "in which": "an atom of C moves 1.58 Å", "top, eV": 3.03}, {"from": "C", "to": "D", "in which": "an atom of C moves 1.24 Å", "top, eV": 2.99}, {"from": "D", "to": "E", "in which": "an atom of C moves 0.42 Å and an atom of C moves 0.42 Å", "top, eV": 2.85}, {"from": "E", "to": "F", "in which": "an atom of Nb moves 3.32 Å", "top, eV": 4.6}, {"from": "F", "to": "G", "in which": "an atom of C moves 1.11 Å", "top, eV": 1.27}, {"from": "G", "to": "H", "in which": "an atom of C moves 0.64 Å and an atom of C moves 0.62 Å", "top, eV": 1.31}, {"from": "H", "to": "G", "in which": "an atom of C moves 0.64 Å and an atom of C moves 0.62 Å", "top, eV": 1.31}, {"from": "G", "to": "F", "in which": "an atom of C moves 1.11 Å", "top, eV": 1.27}, {"from": "F", "to": "E", "in which": "an atom of Nb moves 3.32 Å", "top, eV": 4.6}, {"from": "E", "to": "D", "in which": "an atom of C moves 0.42 Å and an atom of C moves 0.42 Å", "top, eV": 2.85}, {"from": "D", "to": "C", "in which": "an atom of C moves 1.24 Å", "top, eV": 2.99}, {"from": "C", "to": "B", "in which": "an atom of C moves 1.58 Å", "top, eV": 3.03}, {"from": "B", "to": "B", "in which": "the guest moves 3.02 Å", "top, eV": 3.66}]}, "notes_on_the_results": {"doubts": ["In PBEsol and RPBE, unlike r²SCAN, this ideal crystal would gain by forming vacancies or its elements at any chemical potentials, so they have no values at the limits. In PBEsol that may come only from a slight distortion of the perfect supercell."]}, "run_times": ["r²SCAN relaxation of the perfect supercell, in our DFT code (128 atoms): 99 s on 16 vCPUs (AMD EPYC).", "r²SCAN single points at the full cutoff, on the fine mesh with a search for lower electronic states, and on the coarse mesh, in our DFT code, 2 runs (127 to 128 atoms): 658 to 736 s each on 16 vCPUs (AMD EPYC).", "single points in PBEsol, RPBE, optB86b-vdW, in our DFT code, 2 runs (127 to 128 atoms): 96 s each on 8 vCPUs (AMD EPYC).", "relaxations of a reference crystal or molecule in each functional, in our DFT code, 8 runs (1 to 8 atoms): 4 to 15 s each on 8 vCPUs (AMD EPYC, Intel Xeon 6975P-C).", "a search for forms and paths with the learned potential PET-OMat-S 1.0, which only proposes structures (127 atoms): 1,199 s on 8 vCPUs (Intel Xeon).", "a stretch of the search for the lowest path, which is many r²SCAN relaxations and elastic bands, in our DFT code, 2 runs (127 atoms): 316 to 419 s each on one H100.", "a search for forms and paths with the learned potential PET-MAD-S 1.6, which only proposes structures (127 atoms): 5,031 s on 8 vCPUs (Intel Xeon).", "r²SCAN single points at the full cutoff, on the fine mesh with a search for lower electronic states, and on the coarse mesh, in our DFT code, 4 runs (127 to 128 atoms): 27 to 37 s each on one H100.", "single points in PBEsol, RPBE, optB86b-vdW, in our DFT code, 2 runs (127 to 128 atoms): 9 to 31 s each on one H100.", "a search for single sites' forms with the learned potential PET-OMat-S 1.0, which only proposes structures, 2 runs (127 to 128 atoms): 74 to 439 s each on 4 vCPUs (AMD EPYC).", "r²SCAN relaxations of one site, in our DFT code, 2 runs (127 to 128 atoms): 193 to 807 s each on 8 vCPUs (AMD EPYC, AMD EPYC 9755)."]}